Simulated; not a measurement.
{"formula": "AuAlS2", "space_group": "P2/c", "property": "electric field gradients and quadrupole couplings", "method": {"name": "r²SCAN", "program": "dft", "known_error": "These runs use's own PAW data, which differ from the ground state's."}, "notes": ["The gradients are for atoms at rest. Vzz is the tensor's principal value of largest size. A coupling is the size of eQVzz/h, for the isotope's tabulated quadrupole moment Q (Stone, IAEA, INDC(NDS)-0833, 2021).", "Spin–orbit coupling is left out, which can move the gradients at and beside Au. In our tests it moved some heavy elements' by next to nothing, and Bi's in Bi₂Se₃ by over half.", "The remaining notes are on the crystal's structure and ground state.", "With spin–orbit coupling a gap in r²SCAN is usually too narrow, so it needn't be nearer the real one than the gap without."], "values": {"sites": {"Au": {"Vzz_1e21_V_per_m2": -37.7, "asymmetry": 0.15, "Vzz_axis": "towards a neighbouring S", "isotope": "197Au", "quadrupole_coupling_size_MHz": 498, "highest_NQR_line_MHz": 250}, "Al": {"Vzz_1e21_V_per_m2": -0.62, "asymmetry": 0.08, "isotope": "27Al", "quadrupole_coupling_size_MHz": 2.19, "highest_NQR_line_MHz": 0.657}, "S": {"Vzz_1e21_V_per_m2": 6.9, "asymmetry": 0.2, "isotope": "33S", "quadrupole_coupling_size_MHz": 11.6, "highest_NQR_line_MHz": 5.83}}}, "structure": {"cell": {"a": 6.961, "b": 3.553, "c": 6.133, "beta": 97.28}, "sites": [["Au", "2a", 0, 0, 0], ["Al", "2f", 0.5, 0.2325, 0.25], ["S", "4g", 0.3134, 0.2468, 0.5529]], "relaxed_in": "r²SCAN", "starting_structure": "a calculated one from the Alexandria database"}, "ground_state": {"method": "r²SCAN", "program": "dft", "energy_above_hull_meV_per_atom": 53, "magnetic_order": "none"}, "notes_on_the_results": {"notes": ["Among the atoms of Au, Vzz lies along 2 different directions.", "By Löwdin's projections in the DFT code, Au's d orbitals hold 9.71 electrons, and dxy + dx²−y² − (dxz + dyz)/2 − dz² is +0.22, with z along the axis of Vzz. These counts move charge from anions to cations, so they compare only between sites with like neighbours, and to about 0.03 electron. A positive imbalance makes Vzz more positive, but uneven p orbitals, which aren't counted, often outweigh it.", "The gradient at Au is less sure than the known error says. Those of linear gold(I) were 11 to 38% too small, and those of square-planar gold(III) up to 1.9 mm/s off, most of all where the measured one is near zero.", "The remaining notes are on the crystal's structure and ground state.", "The crystal lies 53 meV per atom above another structure of this formula, one from OQMD in space group R-3m.", "At its size, the gap in r²SCAN is typically 20 to 40% too narrow, by our tests, and can be under half the real one."]}, "run_times": {"this_property": ["r²SCAN single point with electric field gradients (8 atoms, 252 k-points): 16 s on 4 vCPUs (Intel Xeon).", "r²SCAN single point (8 atoms, 252 k-points): 17 s on 4 vCPUs (Intel Xeon).", "Together these used 2.2 vCPU-minutes."]}}